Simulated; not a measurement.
{"formula": "SrZnCl4", "space_group": "I4_1/a", "property": "large polarons", "method": {"name": "r²SCAN+rVV10, by Fröhlich's model and Feynman's solution of it, from the band masses, the Born charges and the vibrations at Γ, with the response to a field in r²SCAN", "program": "dft", "known_error": "In our tests on six simple semiconductors and halides, the electrons' coupling lay within 20% of the value that follows from measurements in five (listed by Devreese, arXiv:cond-mat/0004497) and was half of it in CuCl (whose measured phonon we took from memory), and holes, edges of d or f bands and compounds of Pb, Bi or Po weren't tested."}, "notes": ["Masses are in electron masses, at the polar phonons' energy from each band edge, and α is the Fröhlich coupling. The model leaves out short-range forces, which can trap a carrier whatever its α.", "The remaining notes are on the crystal's structure and ground state.", "The gap of a halide in r²SCAN+rVV10 is typically 25 to 35% too narrow, by our tests."], "caution": "The crystal's structure or ground state is in some doubt; see the notes after the results.", "values": {"electron_frohlich_coupling": 3.28, "electron_polaron_binding_meV": 82, "electron_polaron_mass_m_e": 0.88, "hole_frohlich_coupling": 8.04, "hole_polaron_binding_meV": null, "hole_polaron_mass_m_e": null, "mean_longitudinal_polar_phonon_meV": 24}, "structure": {"origin_choice": 2, "cell": {"a": 6.468, "c": 14.276}, "sites": [["Sr", "4a", 0, 0.25, 0.125], ["Zn", "4b", 0, 0.25, 0.625], ["Cl", "16f", 0.1572, 0.0078, 0.2927]], "relaxed_in": "r²SCAN+rVV10", "starting_structure": "a calculated one from the Materials Project"}, "ground_state": {"method": "r²SCAN+rVV10", "program": "dft", "energy_above_hull_meV_per_atom": 0, "magnetic_order": "none"}, "notes_on_the_results": {"notes": ["ε∞ is 3.03 and ε₀ is 7.98, and 1/ε∞ − 1/ε₀, as a mean over directions, is 0.205. The longitudinal polar modes that screen most lie between 10 and 39 meV. One mean stands for them only roughly.", "Electrons, at Γ: the conductivity mass is 0.43, and α uses ⟨√m⟩² = 0.42. Summed over the polar modes, α is 3.28, and with a mean phonon of 24 meV the length √(ħ/2mω) is 19.4 Å. The polaron is bound by 82.1 meV, and its mass is 0.88.", "Holes, at Γ: the conductivity mass is 2.7, and α uses ⟨√m⟩² = 2.6, over 2 bands. Summed over the polar modes, α is 8.04, and with a mean phonon of 24 meV the length √(ħ/2mω) is 7.8 Å. The polaron is bound by 236 meV, and its mass is 120. With the band's anisotropy, the coupling adds to the polaron's mass, to first order, as α = 9.35 would in a round band. The bands' mixing, which is left out, would make the polaron heavier. By direction and band, the masses run from about 0.63 to 10 or more, so one mass stands for them only roughly. The polaron's binding and mass count as no value, since so strongly coupled a carrier may well trap itself and hop, which a large polaron's model doesn't describe.", "Each band within 0.12 eV of an edge is calculated out to 0.4 Å⁻¹ from it, and interpolated smoothly between the calculated directions. The conductivity mass is from the carriers' mean squared speed in those bands, by Boltzmann's weights. Their kT is set to two fifths of the phonons' energy, so that a parabolic band's current would be carried at that energy.", "For the coupling and the range of masses, a band is taken as a parabola in each direction, which understates α and the polaron's mass where it flattens further out. Where it doesn't reach the phonons' energy, the parabola is fitted where it comes nearest to that, and is rough. In the coupling, a split-off band counts by its Boltzmann factor at 300 K, or is left out if it's over 0.04 eV away and flat in some direction. A polaron's mass is the conductivity mass times the factor that Feynman's whole solution gives for the ellipsoid that best fits its band.", "The remaining notes are on the crystal's structure and ground state.", "Only estimates put some other structures of this formula higher, so one may still be lower. They rest partly on a stored DFT result in the DFT code's r²SCAN, shifted by a fit to the scale of the DFT code's r²SCAN+rVV10, and partly on a structure that a learned potential relaxed, and DFT didn't."]}, "run_times": {"this_property": ["r²SCAN+rVV10 finite-difference Γ-point phonons with their ground state (12 atoms, 32 k-points): 32 s on 16 vCPUs (AMD EPYC).", "r²SCAN DFPT permittivity and Born charges with their ground state (12 atoms, 32 k-points, further k-points of its own for the field's response): 10 s on 16 vCPUs (AMD EPYC).", "r²SCAN+rVV10 single point with band energies (12 atoms, 32 k-points, bands at 49 k-points): 8 s on 16 vCPUs (AMD EPYC).", "Together these used 13 vCPU-minutes."]}}